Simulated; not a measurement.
{"formula": "BaNpO4(OH)·H2O", "space_group": "P-1", "property": "electric field gradients and quadrupole couplings", "method": {"name": "r²SCAN", "program": "dft", "known_error": "In our tests on 74 crystals, 83 quadrupole couplings of various elements lay typically 10% from the measured ones, and within 25% four times in five, though small ones can be far off."}, "notes": ["The gradients are for atoms at rest. Vzz is the tensor's principal value of largest size. A coupling is the size of eQVzz/h, for the isotope's tabulated quadrupole moment Q (Stone, IAEA, INDC(NDS)-0833, 2021). A site's number counts its element's sites in the structure's order. The gradients are calculated with harder PAW data than usual, which can change the gradients at elements other than Np by about a tenth.", "Spin–orbit coupling is left out, which can move the gradients at and beside Np. In our tests it moved some heavy elements' by next to nothing, and Bi's in Bi₂Se₃ by over half.", "Our tests had no ²H. Where water or a CH₃, NH₃ or NH₄ group turns, a measured coupling is an average, and can be far smaller.", "The remaining notes are on the crystal's structure and ground state.", "Where empty 5f levels set the gap, that in r²SCAN can be far narrower than a hybrid functional's, and we haven't tested it against measurement.", "With spin–orbit coupling a gap in r²SCAN is usually too narrow, so it needn't be nearer the real one than the gap without."], "caution": "Some of these results are doubtful; see the notes after them.", "values": {"sites": {"Ba": {"Vzz_1e21_V_per_m2": 10.3, "asymmetry": 0.58, "isotope": "137Ba", "quadrupole_coupling_size_MHz": 58.7, "highest_NQR_line_MHz": 30.9}, "Np1": {"Vzz_1e21_V_per_m2": -65.9, "asymmetry": 0.27, "Vzz_axis": "at 80° to its shortest bond (to O)"}, "Np2": {"Vzz_1e21_V_per_m2": -64.1, "asymmetry": 0.34, "Vzz_axis": "at 85° to its shortest bond (to O)"}, "O1": {"Vzz_1e21_V_per_m2": 3.68, "asymmetry": 0.62, "isotope": "17O", "quadrupole_coupling_size_MHz": 2.28, "highest_NQR_line_MHz": 0.642}, "O2": {"Vzz_1e21_V_per_m2": 3.67, "asymmetry": 0.59, "isotope": "17O", "quadrupole_coupling_size_MHz": 2.27, "highest_NQR_line_MHz": 0.643}, "O3": {"Vzz_1e21_V_per_m2": 3.78, "asymmetry": 0.68, "isotope": "17O", "quadrupole_coupling_size_MHz": 2.34, "highest_NQR_line_MHz": 0.653}, "O4": {"Vzz_1e21_V_per_m2": 9.7, "asymmetry": 0.42, "isotope": "17O", "quadrupole_coupling_size_MHz": 6.0, "highest_NQR_line_MHz": 1.74}, "O5": {"Vzz_1e21_V_per_m2": -12.4, "asymmetry": 0.99, "isotope": "17O", "quadrupole_coupling_size_MHz": 7.7, "highest_NQR_line_MHz": 2.04}, "O6": {"Vzz_1e21_V_per_m2": 3.72, "asymmetry": 0.81, "isotope": "17O", "quadrupole_coupling_size_MHz": 2.31, "highest_NQR_line_MHz": 0.629}, "H1": {"Vzz_1e21_V_per_m2": 3.67, "asymmetry": 0.04, "isotope": "2H", "quadrupole_coupling_size_MHz": 0.254, "highest_NQR_line_MHz": 0.193}, "H2": {"Vzz_1e21_V_per_m2": 3.7, "asymmetry": 0.09, "isotope": "2H", "quadrupole_coupling_size_MHz": 0.256, "highest_NQR_line_MHz": 0.198}, "H3": {"Vzz_1e21_V_per_m2": 3.38, "asymmetry": 0.08, "isotope": "2H", "quadrupole_coupling_size_MHz": 0.234, "highest_NQR_line_MHz": 0.18}}}, "structure": {"cell": {"a": 6.79, "b": 7.009, "c": 7.406, "alpha": 89.58, "beta": 65.52, "gamma": 66.42}, "sites": [["Ba", "2i", 0.2089, 0.4601, 0.167], ["Np", "1a", 0, 0, 0], ["Np", "1h", 0.5, 0.5, 0.5], ["O", "2i", 0.0754, 0.2341, 0.9799], ["O", "2i", 0.2108, 0.4918, 0.54], ["O", "2i", 0.2475, 0.8418, 0.0712], ["O", "2i", 0.2938, 0.8658, 0.6585], ["O", "2i", 0.3207, 0.0808, 0.3245], ["O", "2i", 0.4648, 0.4384, 0.7554], ["H", "2i", 0.2667, 0.9543, 0.5612], ["H", "2i", 0.3443, 0.964, 0.2354], ["H", "2i", 0.4774, 0.061, 0.3121]], "relaxed_in": "r²SCAN", "starting_structure": "a calculated one from the Materials Project"}, "ground_state": {"method": "r²SCAN", "program": "dft", "energy_above_hull_meV_per_atom": 30, "magnetic_order": "none"}, "notes_on_the_results": {"notes": ["Where the asymmetry is near 1, Vzz's sign and axis say little."]}, "run_times": {"this_property": ["r²SCAN single point with electric field gradients (22 atoms, 144 k-points, 800 eV cutoff): 42 s on 16 vCPUs (AMD EPYC)."]}}